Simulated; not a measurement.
{"material": "Ge/AlP₀.₇₅Sb₀.₂₅ on GaAs(110)", "family": "junctions between semiconductors of different families", "design": {"substrate": "GaAs", "face": "110", "first": "Ge", "second": "AlP0.75Sb0.25"}, "junction": "Ge/AlP₀.₇₅Sb₀.₂₅ on GaAs(110)", "substrate": "GaAs", "face": "110", "method": "VASP. Each layer is strained to the substrate's lattice and relaxed in r²SCAN+rVV10. Its band edges are HSE06's, plus the shift that spin–orbit coupling gives the valence edge in r²SCAN. A superlattice of the two, relaxed in r²SCAN, lines them up. An alloy's conduction edge is the centre of its lowest unfolded valley. Its valence edge comes from the centre of its cell's three top levels, split again by the standard three-band formula, with its parents' calculated splitting under this strain and the cell's own strength of spin–orbit coupling.", "check_against_measurements": {"summary": "Against 14 measured junctions between families, the barrier for holes missed by 0.38 eV on average and by up to 0.75. Ten have germanium or its tin alloy as one side, six of them from one laboratory, and all ten steps came out too large in size. Only two join a III–V to a II–VI, and both came out about 0.2 eV too small. The other two, with silicon and copper chloride, came out 0.6 eV too small, and silicon-rich layers were left out of these rules after that was seen. Ten were measured on (001), where the offset depends on the interface's make-up, and all were calculated on (110). Barriers for electrons missed by 0.34 on average, their changes were no better than predicting none, and the gaps weren't scored.", "properties": {"barrier for holes": {"bar": "missed, with values 0.38 eV off on average against a bar of 0.34, though its error in a change is 0.17 where predicting no change has 0.49", "least_change_taken_as_resolved": "0.65 eV"}}, "failed": {"barrier for electrons": "an error in a change of 0.34 eV, against a bar of 0.17 and 0.33 for predicting no change"}}, "limits": "The atoms are at rest and the interfaces abrupt. Each layer is taken as coherent and uniform, whether or not it could be grown so. This method's gaps are mostly too small, by up to about 0.3 eV in cubic III–V compounds, 0.5 in cubic II–VI ones and 0.9 in ZnO, so it can close a narrow gap that is really open. Real interfaces between families mix and dope each other, which is left out. Against the centre of the top levels in cells of 256 atoms, in r²SCAN without spin–orbit coupling, an alloy's valence edge was mostly within 0.04 eV, but up to 0.12 too low in alloys of very unlike anions, whose highest, partly localised level lay up to 0.18 above it. The small cell also mixes the valleys, so the conduction edge can lie 0.3 eV above the cell's lowest level, and is then uncertain by about 0.1.", "definition": "A barrier is the step in energy that a carrier meets in passing from the first layer into the second, as the mean of the superlattice's two interfaces. For electrons it is the second layer's conduction edge less the first's, and for holes the first layer's valence edge less the second's.", "barriers_eV": {"HSE06": {"electrons": -0.216, "holes": 1.048}, "HSE06 with spin–orbit coupling": {"electrons": -0.216, "holes": 1.045}}, "alignment_as_calculated": "of type II, with electrons in the second layer and holes in the first, whose edges lie 0.50 eV apart (within the method's error of touching), though its smaller barrier is near enough to zero for the method's error to change the type", "first_layer": {"material": "Ge", "cell": "four atoms", "unstrained_a_by_Vegards_law_A": 5.65, "mean_strain_in_plane_percent": 0.02, "strain_along_growth_axis_percent": 0.04, "mean_tensile_stress_in_plane_GPa": -0.0, "mean_bond_lengths_A": {"Ge–Ge": 2.447}, "band_gap_eV": {"HSE06": 0.806, "HSE06 with spin–orbit coupling": 0.711}, "HSE06_valleys_above_conduction_edge_eV": {"L": [0.0, 0.0, -0.0, -0.0], "Γ": [0.08], "Δ": [0.24, 0.24, 0.24], "X": [0.44, 0.44, 0.44]}, "r2SCAN_splitting_of_top_two_valence_bands_eV": 0.002, "structure_before_relaxing": {"cell_A": [[3.996, 0.0, 0.0], [0.0, 5.651, 0.0], [0.0, 0.0, 3.995]], "symbols": ["Ge", "Ge", "Ge", "Ge"], "positions_A": [[0.0, 0.0, 0.999], [0.0, 1.413, 2.996], [1.998, 2.826, 2.996], [1.998, 4.238, 0.999]]}, "structure_after_relaxing": {"cell_A": [[3.996, 0.0, 0.0], [0.0, 5.651, 0.0], [0.0, 0.0, 3.997]], "symbols": ["Ge", "Ge", "Ge", "Ge"], "positions_A": [[0.0, 0.0, 0.999], [-0.0, 1.413, 2.998], [1.998, 2.826, 2.998], [1.998, 4.238, 0.999]]}}, "second_layer": {"material": "AlP0.75Sb0.25", "cell": "one special quasirandom structure of 32 atoms", "unstrained_a_by_Vegards_law_A": 5.639, "mean_strain_in_plane_percent": 0.21, "strain_along_growth_axis_percent": -0.22, "mean_tensile_stress_in_plane_GPa": 0.7, "mean_bond_lengths_A": {"Al–P": 2.396, "Al–Sb": 2.603}, "band_gap_eV": {"HSE06": 1.639, "HSE06 with spin–orbit coupling": 1.54}, "HSE06_valleys_above_conduction_edge_eV": {"X": [0.06, 0.03, 0.0], "Δ": [0.19, 0.17, 0.13], "L": [1.03, 0.98, 1.02, 1.05], "Γ": [1.34]}, "splitting_of_top_two_valence_bands_from_its_parents_under_this_strain_eV": 0.017, "small_cells_own_highest_level_above_the_valence_edge_eV": 0.247, "structure_before_relaxing": {"cell_A": [[7.992, 0.0, 0.0], [0.0, 11.302, 0.0], [0.0, 0.0, 7.965]], "symbols": ["Al", "P", "Al", "P", "Al", "P", "Al", "P", "Al", "P", "Al", "P", "Al", "Sb", "Al", "P", "Al", "P", "Al", "P", "Al", "Sb", "Al", "Sb", "Al", "P", "Al", "P", "Al", "Sb", "Al", "P"], "positions_A": [[0.0, 0.0, 0.996], [0.0, 1.413, 2.987], [1.998, 2.826, 2.987], [1.998, 4.238, 0.996], [0.0, 0.0, 4.978], [0.0, 1.413, 6.969], [1.998, 2.826, 6.969], [1.998, 4.238, 4.978], [0.0, 5.651, 0.996], [0.0, 7.064, 2.987], [1.998, 8.476, 2.987], [1.998, 9.889, 0.996], [0.0, 5.651, 4.978], [0.0, 7.064, 6.969], [1.998, 8.476, 6.969], [1.998, 9.889, 4.978], [3.996, 0.0, 0.996], [3.996, 1.413, 2.987], [5.994, 2.826, 2.987], [5.994, 4.238, 0.996], [3.996, 0.0, 4.978], [3.996, 1.413, 6.969], [5.994, 2.826, 6.969], [5.994, 4.238, 4.978], [3.996, 5.651, 0.996], [3.996, 7.064, 2.987], [5.994, 8.476, 2.987], [5.994, 9.889, 0.996], [3.996, 5.651, 4.978], [3.996, 7.064, 6.969], [5.994, 8.476, 6.969], [5.994, 9.889, 4.978]]}, "structure_after_relaxing": {"cell_A": [[7.992, 0.0, 0.0], [0.0, 11.302, 0.0], [0.0, 0.0, 7.957]], "symbols": ["Al", "P", "Al", "P", "Al", "P", "Al", "P", "Al", "P", "Al", "P", "Al", "Sb", "Al", "P", "Al", "P", "Al", "P", "Al", "Sb", "Al", "Sb", "Al", "P", "Al", "P", "Al", "Sb", "Al", "P"], "positions_A": [[0.022, 0.002, 1.029], [0.022, 1.375, 2.964], [1.986, 2.753, 2.971], [1.975, 4.196, 1.062], [0.002, 0.03, 4.939], [0.037, 1.37, 6.988], [1.867, 2.926, 6.967], [1.968, 4.188, 4.898], [0.006, 5.56, 1.161], [0.022, 7.112, 2.947], [1.978, 8.475, 2.958], [1.973, 9.933, 1.073], [0.141, 5.685, 4.801], [0.019, 7.094, 6.987], [1.997, 8.758, 6.978], [1.974, 9.934, 4.893], [3.979, -0.114, 1.146], [3.968, 1.378, 2.957], [5.996, 2.636, 2.873], [6.018, 4.198, 1.094], [3.997, -0.083, 4.809], [3.98, 1.38, 6.975], [6.148, 2.815, 7.128], [6.006, 4.207, 4.932], [3.989, 5.534, 1.136], [3.971, 7.102, 2.949], [6.014, 8.448, 2.979], [6.02, 9.928, 1.067], [3.84, 5.655, 4.823], [3.974, 7.096, 6.986], [5.993, 8.724, 6.955], [6.02, 9.932, 4.89]]}}, "superlattice_before_relaxing": {"cell_A": [[7.992, 0.0, 0.0], [0.0, 11.302, 0.0], [0.0, 0.0, 31.902]], "symbols": ["Ge", "Ge", "Ge", "Ge", "Ge", "Ge", "Ge", "Ge", "Ge", "Ge", "Ge", "Ge", "Ge", "Ge", "Ge", "Ge", "Ge", "Ge", "Ge", "Ge", "Ge", "Ge", "Ge", "Ge", "Ge", "Ge", "Ge", "Ge", "Ge", "Ge", "Ge", "Ge", "Ge", "Ge", "Ge", "Ge", "Ge", "Ge", "Ge", "Ge", "Ge", "Ge", "Ge", "Ge", "Ge", "Ge", "Ge", "Ge", "Ge", "Ge", "Ge", "Ge", "Ge", "Ge", "Ge", "Ge", "Ge", "Ge", "Ge", "Ge", "Ge", "Ge", "Ge", "Ge", "Al", "P", "Al", "P", "Al", "P", "Al", "P", "Al", "P", "Al", "P", "Al", "Sb", "Al", "P", "Al", "P", "Al", "P", "Al", "Sb", "Al", "Sb", "Al", "P", "Al", "P", "Al", "Sb", "Al", "P", "Al", "P", "Al", "P", "Al", "P", "Al", "P", "Al", "P", "Al", "P", "Al", "Sb", "Al", "P", "Al", "P", "Al", "P", "Al", "Sb", "Al", "Sb", "Al", "P", "Al", "P", "Al", "Sb", "Al", "P"], "positions_A": [[0.0, 0.0, 0.999], [0.0, 1.413, 2.998], [1.998, 2.826, 2.998], [1.998, 4.238, 0.999], [0.0, 0.0, 4.996], [0.0, 1.413, 6.994], [1.998, 2.826, 6.994], [1.998, 4.238, 4.996], [0.0, 0.0, 8.993], [0.0, 1.413, 10.991], [1.998, 2.826, 10.991], [1.998, 4.238, 8.993], [0.0, 0.0, 12.99], [0.0, 1.413, 14.988], [1.998, 2.826, 14.988], [1.998, 4.238, 12.99], [0.0, 5.651, 0.999], [0.0, 7.064, 2.998], [1.998, 8.477, 2.998], [1.998, 9.889, 0.999], [0.0, 5.651, 4.996], [0.0, 7.064, 6.994], [1.998, 8.477, 6.994], [1.998, 9.889, 4.996], [0.0, 5.651, 8.993], [0.0, 7.064, 10.991], [1.998, 8.477, 10.991], [1.998, 9.889, 8.993], [0.0, 5.651, 12.99], [0.0, 7.064, 14.988], [1.998, 8.477, 14.988], [1.998, 9.889, 12.99], [3.996, 0.0, 0.999], [3.996, 1.413, 2.998], [5.994, 2.826, 2.998], [5.994, 4.238, 0.999], [3.996, 0.0, 4.996], [3.996, 1.413, 6.994], [5.994, 2.826, 6.994], [5.994, 4.238, 4.996], [3.996, 0.0, 8.993], [3.996, 1.413, 10.991], [5.994, 2.826, 10.991], [5.994, 4.238, 8.993], [3.996, 0.0, 12.99], [3.996, 1.413, 14.988], [5.994, 2.826, 14.988], [5.994, 4.238, 12.99], [3.996, 5.651, 0.999], [3.996, 7.064, 2.998], [5.994, 8.477, 2.998], [5.994, 9.889, 0.999], [3.996, 5.651, 4.996], [3.996, 7.064, 6.994], [5.994, 8.477, 6.994], [5.994, 9.889, 4.996], [3.996, 5.651, 8.993], [3.996, 7.064, 10.991], [5.994, 8.477, 10.991], [5.994, 9.889, 8.993], [3.996, 5.651, 12.99], [3.996, 7.064, 14.988], [5.994, 8.477, 14.988], [5.994, 9.889, 12.99], [0.022, 0.002, 17.017], [0.022, 1.375, 18.951], [1.986, 2.753, 18.958], [1.975, 4.196, 17.05], [0.002, 0.03, 20.927], [0.037, 1.37, 22.975], [1.867, 2.926, 22.954], [1.968, 4.188, 20.886], [0.006, 5.56, 17.149], [0.022, 7.112, 18.934], [1.978, 8.475, 18.946], [1.973, 9.933, 17.061], [0.141, 5.685, 20.788], [0.019, 7.094, 22.974], [1.997, 8.758, 22.965], [1.974, 9.934, 20.88], [3.979, 11.188, 17.133], [3.968, 1.378, 18.944], [5.996, 2.636, 18.861], [6.018, 4.198, 17.081], [3.997, 11.219, 20.796], [3.98, 1.38, 22.963], [6.148, 2.815, 23.115], [6.006, 4.207, 20.919], [3.989, 5.534, 17.123], [3.971, 7.102, 18.937], [6.014, 8.448, 18.967], [6.02, 9.928, 17.054], [3.84, 5.655, 20.81], [3.974, 7.096, 22.973], [5.993, 8.724, 22.942], [6.02, 9.932, 20.877], [0.022, 0.002, 24.974], [0.022, 1.375, 26.908], [1.986, 2.753, 26.915], [1.975, 4.196, 25.007], [0.002, 0.03, 28.884], [0.037, 1.37, 30.932], [1.867, 2.926, 30.912], [1.968, 4.188, 28.843], [0.006, 5.56, 25.106], [0.022, 7.112, 26.891], [1.978, 8.475, 26.903], [1.973, 9.933, 25.018], [0.141, 5.685, 28.745], [0.019, 7.094, 30.931], [1.997, 8.758, 30.922], [1.974, 9.934, 28.837], [3.979, 11.188, 25.09], [3.968, 1.378, 26.901], [5.996, 2.636, 26.818], [6.018, 4.198, 25.038], [3.997, 11.219, 28.753], [3.98, 1.38, 30.92], [6.148, 2.815, 31.072], [6.006, 4.207, 28.876], [3.989, 5.534, 25.08], [3.971, 7.102, 26.894], [6.014, 8.448, 26.924], [6.02, 9.928, 25.011], [3.84, 5.655, 28.767], [3.974, 7.096, 30.931], [5.993, 8.724, 30.899], [6.02, 9.932, 28.834]]}, "superlattice_after_relaxing": {"cell_A": [[7.992, 0.0, 0.0], [0.0, 11.302, 0.0], [0.0, 0.0, 31.902]], "symbols": ["Ge", "Ge", "Ge", "Ge", "Ge", "Ge", "Ge", "Ge", "Ge", "Ge", "Ge", "Ge", "Ge", "Ge", "Ge", "Ge", "Ge", "Ge", "Ge", "Ge", "Ge", "Ge", "Ge", "Ge", "Ge", "Ge", "Ge", "Ge", "Ge", "Ge", "Ge", "Ge", "Ge", "Ge", "Ge", "Ge", "Ge", "Ge", "Ge", "Ge", "Ge", "Ge", "Ge", "Ge", "Ge", "Ge", "Ge", "Ge", "Ge", "Ge", "Ge", "Ge", "Ge", "Ge", "Ge", "Ge", "Ge", "Ge", "Ge", "Ge", "Ge", "Ge", "Ge", "Ge", "Al", "P", "Al", "P", "Al", "P", "Al", "P", "Al", "P", "Al", "P", "Al", "Sb", "Al", "P", "Al", "P", "Al", "P", "Al", "Sb", "Al", "Sb", "Al", "P", "Al", "P", "Al", "Sb", "Al", "P", "Al", "P", "Al", "P", "Al", "P", "Al", "P", "Al", "P", "Al", "P", "Al", "Sb", "Al", "P", "Al", "P", "Al", "P", "Al", "Sb", "Al", "Sb", "Al", "P", "Al", "P", "Al", "Sb", "Al", "P"], "positions_A": [[0.014, 0.114, 1.035], [-0.003, 1.538, 3.037], [1.999, 2.929, 3.046], [1.964, 4.237, 0.978], [0.002, 0.075, 5.012], [0.002, 1.498, 7.022], [2.0, 2.918, 7.048], [2.004, 4.341, 5.048], [0.001, 0.094, 9.034], [0.001, 1.497, 11.041], [1.998, 2.914, 11.072], [1.997, 4.324, 9.061], [0.001, 0.106, 13.055], [-0.008, 1.432, 15.113], [1.997, 2.859, 15.055], [1.997, 4.334, 13.077], [0.006, 5.67, 1.182], [-0.002, 7.165, 3.092], [1.99, 8.565, 3.03], [1.985, 9.979, 1.032], [0.001, 5.745, 5.077], [0.002, 7.159, 7.063], [1.998, 8.572, 7.058], [2.005, 9.968, 5.042], [-0.0, 5.74, 9.051], [0.001, 7.154, 11.041], [1.997, 8.569, 11.065], [1.997, 9.982, 9.06], [-0.002, 5.755, 13.036], [-0.006, 7.065, 15.089], [1.995, 8.487, 15.033], [1.997, 9.982, 13.073], [3.993, 0.015, 1.21], [4.002, 1.534, 3.102], [5.996, 2.94, 3.107], [6.03, 4.238, 1.055], [3.996, 0.088, 5.066], [3.996, 1.501, 7.058], [5.994, 2.914, 7.069], [5.991, 4.345, 5.091], [3.995, 0.09, 9.05], [3.994, 1.498, 11.041], [5.993, 2.91, 11.063], [5.995, 4.324, 9.067], [3.993, 0.105, 13.042], [4.002, 1.434, 15.084], [5.992, 2.872, 15.012], [5.993, 4.338, 13.05], [3.994, 5.606, 1.119], [4.002, 7.153, 3.024], [6.006, 8.581, 3.002], [6.014, 9.977, 0.975], [3.998, 5.763, 5.048], [3.995, 7.161, 7.051], [5.995, 8.571, 7.05], [5.989, 9.969, 5.031], [3.996, 5.74, 9.044], [3.994, 7.154, 11.039], [5.994, 8.569, 11.07], [5.995, 9.981, 9.058], [3.996, 5.755, 13.04], [3.999, 7.067, 15.097], [5.993, 8.504, 15.053], [5.993, 9.986, 13.081], [0.006, -0.141, 17.033], [0.024, 1.281, 18.933], [1.99, 2.668, 18.918], [1.999, 4.171, 17.054], [-0.0, -0.041, 20.905], [0.034, 1.293, 22.94], [1.864, 2.842, 22.899], [1.963, 4.101, 20.839], [-0.001, 5.531, 17.021], [0.025, 7.035, 18.871], [1.988, 8.398, 18.917], [1.999, 9.818, 17.001], [0.141, 5.601, 20.72], [0.018, 7.008, 22.912], [1.998, 8.67, 22.902], [1.971, 9.866, 20.834], [3.987, 11.165, 16.984], [3.965, 1.282, 18.869], [5.994, 2.544, 18.765], [5.989, 4.158, 17.008], [3.997, 11.142, 20.738], [3.98, 1.302, 22.906], [6.148, 2.737, 23.04], [6.009, 4.117, 20.829], [3.993, 5.545, 17.042], [3.967, 7.027, 18.922], [6.002, 8.353, 18.963], [5.99, 9.808, 17.051], [3.837, 5.557, 20.765], [3.975, 7.008, 22.92], [5.991, 8.639, 22.885], [6.02, 9.862, 20.84], [0.02, -0.084, 24.921], [0.02, 1.295, 26.847], [1.986, 2.665, 26.825], [1.974, 4.117, 24.935], [0.003, -0.073, 28.804], [0.042, 1.298, 30.831], [1.849, 2.868, 30.8], [1.969, 4.1, 28.733], [0.005, 5.476, 25.047], [0.021, 7.022, 26.843], [1.98, 8.38, 26.815], [1.973, 9.848, 24.946], [0.14, 5.584, 28.697], [0.027, 7.063, 30.861], [2.001, 8.735, 30.825], [1.975, 9.848, 28.722], [3.98, 11.106, 25.034], [3.969, 1.297, 26.852], [5.996, 2.556, 26.743], [6.017, 4.117, 24.964], [3.995, 11.125, 28.702], [3.979, 1.335, 30.864], [6.169, 2.734, 31.012], [6.004, 4.115, 28.808], [3.99, 5.448, 25.023], [3.973, 7.01, 26.84], [6.011, 8.356, 26.833], [6.018, 9.844, 24.94], [3.838, 5.554, 28.711], [3.968, 7.057, 30.843], [5.991, 8.678, 30.776], [6.018, 9.849, 28.712]]}, "run_times": ["r²SCAN+rVV10 relaxation of a strained layer in VASP, 2 runs (4 to 32 atoms): 121 to 1,242 s each on 16 vCPUs (AMD EPYC, Intel Xeon).", "r²SCAN and HSE06 levels of a strained layer in VASP, 2 runs (4 to 32 atoms): 408 to 413 s each on 16 vCPUs (AMD EPYC, Intel Xeon).", "r²SCAN levels of a strained layer, without and with spin–orbit coupling, in VASP, 2 runs (4 to 32 atoms): 45 to 282 s each on 16 vCPUs (AMD EPYC, Intel Xeon).", "r²SCAN relaxation of the superlattice in VASP (128 atoms): 1,936 s on 60 vCPUs (AMD EPYC)."]}